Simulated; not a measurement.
{"formula": "Zr2BiP", "space_group": "P6_3/mmc", "property": "Bader charges", "method": {"name": "r²SCAN, with Bader's analysis of the density", "program": "our DFT code", "known_error": "In our tests on over 100 crystals, our DFT code's and VASP's mean charges of an element differed by 0.01 e in the median, and by about 0.3 e at most, in perchlorates, where our DFT code's match a calculation with all the electrons."}, "notes": ["A Bader charge is not an oxidation state: in a salt it's usually smaller, and in an alloy it also counts how the atoms share the space.", "Our own script averages the atoms' charges, and gives any maximum of the density on a bond between two like atoms of a non-metal or metalloid to those atoms.", "Electrons between the atoms, as in an electride, count as an atom's unless the density has a maximum there.", "The values leave out spin–orbit coupling."], "values": {"mean_charges_e": {"Zr": 1.55, "Bi": -1.16, "P": -1.94}, "mean_basin_volumes_Å3": {"Zr": 15.1, "Bi": 33.4, "P": 24.4}}, "structure": {"cell": {"a": 3.869, "c": 13.579}, "sites": [["Zr", "4f", "1/3", "2/3", 0.5988], ["Bi", "2c", "1/3", "2/3", 0.25], ["P", "2a", 0, 0, 0]], "relaxed_in": "r²SCAN", "starting_structure": "a calculated one from the Alexandria database"}, "ground_state": {"method": "r²SCAN", "program": "our DFT code", "energy_above_hull_meV_per_atom": 0, "magnetic_order": "none"}, "run_times": {"this_property": ["Our DFT code, r²SCAN single point with Bader charges (8 atoms, 676 k-points): 17 s on 4 vCPUs (AMD EPYC)."]}}